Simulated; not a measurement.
{"formula": "Y2Si2O7", "space_group": "C2/m", "property": "point defect", "of": {"defect": "Pr on Y's site"}, "method": {"name": "r²SCAN supercell at one k-point, searched from several starting structures in PBEsol, corrected for its size, and set against HSE06's band edges, with the 4f electrons of Pr held in the core, as many as Pr³⁺ has", "program": "VASP 6.6.1, with our DFT code for the band edges and the permittivity, and pydefect 0.10.1 for the correction", "known_error": "This sort of defect wasn't checked systematically, but donors' levels deeper than 0.1 eV were 0.4 eV from measured ones on average, and anion vacancies' 0.6 eV; any level at which the 4f shell of Pr gains or loses an electron is missing, and so is any charge that needs one; formation energies were 0.5 eV off for Schottky and Frenkel pairs, nearly all in halides, and a like calculation of neutral oxygen vacancies was 0.8 eV off."}, "notes": ["Charges from +2 to −2 were calculated, in a supercell of 66 atoms whose images lie 9.5 Å apart. There, at one mean-value k-point, away from Γ, VASP relaxed 14 defect structures with PBEsol, and then, with r²SCAN, the best at each charge that the defect held. A relaxation stops, often at its first step in the second functional, once it is predicted to gain under 4 meV more in the first or 8 meV in the second, and that gain is counted. One that runs out of steps may have up to 50 meV left. The size correction (after Kumagai and Oba) uses a static permittivity of 8.1 to 9.4 by axis.", "The 4f electrons of Pr are held in the core, so any band edge, level or trapping that they would bring is left out.", "O₂ is taken as no richer than at 1000 K and 1 bar, and all else is at 0 K.", "An electron that might trap itself beside it wasn't sought. Only the nearest neighbours are listed, so longer bonds may be left out. HSE06 often makes so wide a gap too narrow, by a few tenths of an eV or, in the widest, by over 2 eV, so levels may lie further from one edge or both than is given, and one just inside the true gap may be missed. The edges' error also passes into the formation energies of charged states, and of those with a shallow or localised carrier.", "The remaining notes are on the crystal's structure and ground state.", "The gap in r²SCAN is typically 20 to 30% too narrow, by our tests."], "caution": "Some of these results are doubtful; see the notes after them.", "structure": {"cell": {"a": 6.884, "b": 8.992, "c": 4.732, "beta": 101.8}, "sites": [["Y", "4g", 0, 0.3065, 0], ["Si", "4i", 0.2179, 0, 0.4128], ["O", "2c", 0, 0, 0.5], ["O", "4i", 0.3798, 0, 0.7144], ["O", "8j", 0.2357, 0.1489, 0.2224]], "relaxed_in": "r²SCAN", "starting_structure": "a measured one from the Crystallography Open Database"}, "values": {"host_band_gap_eV": 6.59, "stable_charges": [0], "transition_levels": [], "formation_energy_with_fermi_level_at_valence_band_top_eV": {"0": 0.34, "-1": 7.05}, "formation_energy_with_fermi_level_in_mid_gap_eV": 0.34, "growth_for_these_energies": {"favours_the_defect": "most", "chemical_potentials_from_elements_at_0_K_eV": {"Pr": -8.11, "Y": -8.57}, "in_equilibrium_with": ["solid Pr₂Si₂O₇ from the Materials Project"]}}, "ground_state": {"method": "r²SCAN", "program": "our DFT code", "energy_above_hull_meV_per_atom": 0, "magnetic_order": "none"}, "notes_on_the_results": {"notes": ["Aligned by the mean electrostatic potential, HSE06's valence-band top lies 0.82 eV below r²SCAN's, and its conduction-band bottom 0.33 eV above r²SCAN's, whose gap is 5.44 eV with the supercell's settings. Unless it is said below, a deep level stays put while those edges move, so its depth changes by that edge's shift.", "No negative state was found to be stable in the gap (though the crossing (0/−1) lies only 0.12 eV inside the conduction band).", "At a charge of 0, it has 6 O at 2.34 to 2.44 Å, where Y had 6 O at 2.25 to 2.32 Å. At a charge of +1 the defect has the localised hole. It is shared by two O, which close from 2.82 to 2.33 Å and hold 44% of its orbital each.", "The following capture's numbers are only for information, and aren't settled, since the energy of one of its two charges isn't. At a charge of +1 the defect can capture an electron from the conduction-band bottom, which frees 5.55 eV. The atoms then move, by 3.2 amu^½ Å in mass-weighted distance, and give 1.57 eV to phonons, so the emission peaks at 3.98 eV. Of that relaxation, 0.42 eV is the correction for the cell's size, mostly for the ions' polarisation beyond it. The motion and its forces are only those within the cell. By the forces that set off that motion, the phonons' mean energy is 65 meV, and so the Huang–Rhys factor is 24. That makes the band 0.75 eV wide at half its height in the cold, and 0.82 eV at 300 K. The two states' parabolas cross 2.5 eV up, which is the classical barrier to capture without light. Any error in HSE06's gap passes into these energies.", "A hole traps itself beside it by 1.04 eV, and in the perfect crystal by 0.96 eV, so the defect hardly binds it, and the energy and levels at a charge of +1 aren't counted.", "These numbers aren't settled, and are only for information. With the Fermi level at the valence-band top, the formation energy came out at 2.98 eV at a charge of +2 and −0.70 eV at +1. A localised carrier's energy is from an orbital of the distorted cell without it, and moves with its band edge from r²SCAN to HSE06. Counted from the valence-band top, the runs put the level (+1/0) at 1.04 eV."]}, "run_times": {"this_property": ["Our DFT code, r²SCAN single point (11 atoms, 75 k-points): 4 s on 4 vCPUs (AMD EPYC).", "Our DFT code, HSE06 single point with band energies (11 atoms, 36 k-points, bands at 2 k-points): 18 s on 16 vCPUs (AMD EPYC).", "Our DFT code, r²SCAN single point with band energies (11 atoms, 150 k-points, bands at 4 k-points): 4 s on 4 vCPUs (AMD EPYC).", "Our DFT code, r²SCAN DFPT Γ-point phonons, permittivity and Born charges with their ground state (11 atoms, 75 k-points, 75-point k-mesh for the density and further k-points of its own for the field's response): 20 s on 16 vCPUs (AMD EPYC).", "pydefect, finite-size charge corrections, 20 runs: 2 to 4 s each on 4 vCPUs (AMD EPYC), summing to 50 s.", "Its runs, timed or not, include those on the perfect crystal, and any on an element, but not those behind its hull of competing phases."]}}